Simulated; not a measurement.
{"formula": "K2BrF8", "space_group": "C2/m", "property": "magnetic ground state among collinear orders", "method": {"name": "r²SCAN", "program": "dft", "known_error": "On insulators without a U in our tests, it told rightly whether a magnet has a net moment or is an antiferromagnet in 124 of 135, missed measured ordered moments by 0.4 μB on average, and gave an order to 9 of 22 that really have none. Its competing phases and elements may have used any of our builds. Put on one zero, their energies agreed within 0.13 meV per atom in nine of ten, but about one magnetic run in fifty ended in another state."}, "notes": ["The moments are spins alone, and a site's is that within a sphere whose radius is about 0.4 of its atom's shortest bond.", "A label such as F2 counts that element's sites, in the structure's order.", "Where the moments lie on non-metals, the gap in r²SCAN can be far narrower than a hybrid functional's."], "caution": "Some of these results are doubtful; see the notes after them.", "values": {"magnetic_order": "ferromagnetic", "kind_of_order_is_decided_in_this_method": false, "net_moment_μB_per_formula_unit": 1.0, "magnetisation_T": 0.059, "site_moments_μB": {"F2": 0.48}, "list_of_orders": [{"order": "spins opposed in none of the F2–F2 pairs at 3.78 Å and half at 5.56 Å", "energy_meV_per_magnetic_atom": 0.0}, {"order": "parallel spins", "energy_meV_per_magnetic_atom": 0}, {"order": "spins opposed in none of the F2–F2 pairs at 3.78 Å and all at 5.56 Å", "energy_meV_per_magnetic_atom": 0.0}, {"order": "spins opposed in all of the F2–F2 pairs at 3.78 Å and none at 5.56 Å", "energy_meV_per_magnetic_atom": 0.1}]}, "structure": {"cell": {"a": 10.998, "b": 8.02, "c": 4.905, "beta": 113.83}, "sites": [["K", "4i", 0.331, 0, 0.6949], ["Br", "2a", 0, 0, 0], ["F", "4i", 0.1073, 0, 0.7885], ["F", "4i", 0.4301, 0, 0.2947], ["F", "8j", 0.1116, 0.165, 0.2527]], "relaxed_in": "r²SCAN", "starting_structure": "a calculated one from the Alexandria database"}, "ground_state": {"method": "r²SCAN", "program": "dft", "energy_above_hull_meV_per_atom": 36}, "notes_on_the_results": {"notes": ["By their coarse meshes of k-points, the list's energies can be several meV off.", "The lowest orders that were compared lie within 1 meV per magnetic atom of each other, so in this method the crystal would order only below about 10 K, if at all, unless other pairs of spins couple more strongly.", "The magnetic order is undecided, since the lowest states are too close to rank with confidence. One of them has opposed spins and no net moment, and the values are for another.", "This is the lowest state found from 13 collinear starts. The list's distances and energies, per magnetic atom, are from rougher runs with fewer k-points, on the structure relaxed from parallel spins. With the full k-points, and relaxed only where that promised a gain, the best other state lies within 0.1 meV per magnetic atom of it. The list leaves out further states, from +0.1 up. The atoms that count as magnetic here are 1/4 of the F."]}}